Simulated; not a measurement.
{"material": "amorphous La₀.₉Mg₀.₁O₁.₄₅ on 4H-SiC", "family": "amorphous insulators on GaN and silicon carbide", "design": {"channel": "4H-SiC", "host": "La", "guest": "Mg", "share": 0.1, "nitrogen": 0}, "what": "one periodic stack of amorphous La₀.₉Mg₀.₁O₁.₄₅ and 4H-SiC(0001), with two interfaces", "formula": "La32Mg4C120H24O64Si120", "method": "Quenched from the melt with the learned potential PET-MAD, and partly relaxed in r²SCAN with the channel's inner planes held. The barriers use this stack's line-up, HSE06 edges for the channel, and dielectric-dependent PBE0 edges for the vibrating glass. The channel is two mirrored halves, whose backs are capped with hydrogen and face each other across a gap.", "check_against_measurements": {"summary": "Barriers for holes were compared with 18 photoemission values from three groups, mostly of simple oxides on GaN. A change of insulator within one group's values was 0.63 eV off, against 1.03 eV for predicting no change, but among the metal oxides alone it was hardly better than predicting no change. Barriers for electrons failed the same check (1.6 eV off, no better than no change), and oxynitrides, the interface's own dipole and the other properties are unchecked.", "properties": {"barrier for holes": {"bar": "missed, with an error in a change of 0.63 eV, where 0.5 was allowed and predicting no change gives 1.03", "least_change_taken_as_resolved": "0.65 eV"}}, "failed": {"barrier for electrons": "an error in a change of 1.63 eV, against a bar of 0.50 and 1.60 for predicting no change"}}, "known_limit": "Against 12 measured cases on GaN and SiC, ten of this method's conduction edges were within about 0.8 eV, as often high as low. MgO's was about 3 eV too low, and that of an oxide of Al and Ti 1.5 eV too high. So a change in the barrier for electrons between insulators was no better than predicting none.", "caveats": ["By our own rule, a cell is partly crystallised if its cations' strongest Bragg peak is over half a perfect crystal's. Glassy ones have 0.15 to 0.4 of it, and some lie between.", "The hybrid's gaps of these glasses can miss those of real films by about 2 eV either way. Silica's is 9.9 eV against a measured 8.9 (Afanas'ev and Stesmans, 2000), and MgO's barriers on GaN are 2.3 eV for holes and 0.1 for electrons, against a measured 1.2 and 2.8 (Supardan and colleagues, 2019)."], "caution": "Some of these results are doubtful; see the notes after them.", "quench_ps": 13.8, "partly_crystallised": false, "strongest_bragg_peak_of_the_cations": 0.425, "barriers_ev": {"electrons": 1.159, "holes": 0.866}, "r2scan_gap_at_one_k_point_ev": 0.924, "largest_force_left_ev_angstrom": 0.284, "structure_from_learned_potential": {"lattice_angstrom": [[9.228, 5.328, 0.0], [-9.228, 5.328, 0.0], [0.0, 0.0, 46.518]], "sites_fractional": [["Si", 0.9985, 0.5001, 0.5892], ["Si", 0.1675, 0.835, 0.5922], ["Si", 0.9998, 0.0011, 0.5876], ["Si", 0.1681, 0.3327, 0.5889], ["Si", 0.3324, 0.6652, 0.5901], ["Si", 0.3318, 0.1659, 0.5894], ["Si", 0.497, 0.4962, 0.5903], ["Si", 0.6708, 0.8345, 0.5902], ["Si", 0.503, 0.9982, 0.5901], ["Si", 0.6588, 0.3267, 0.589], ["Si", 0.828, 0.6609, 0.5903], ["Si", 0.8295, 0.1667, 0.5883], ["C", 0.1662, 0.6682, 0.5766], ["C", 0.3336, 0.9987, 0.5769], ["C", 0.1667, 0.1662, 0.575], ["C", 0.3331, 0.4997, 0.5757], ["C", 0.5015, 0.8312, 0.5763], ["C", 0.4965, 0.3319, 0.5752], ["C", 0.6646, 0.6647, 0.5764], ["C", 0.8325, 0.0007, 0.5753], ["C", 0.6641, 0.1645, 0.5747], ["C", 0.8297, 0.4963, 0.5761], ["C", 0.9983, 0.8298, 0.5768], ["C", 0.0002, 0.3334, 0.5757], ["Si", 0.1667, 0.6675, 0.5357], ["Si", 0.3333, 0.9995, 0.5358], ["Si", 0.1666, 0.1665, 0.5348], ["Si", 0.3335, 0.5002, 0.5353], ["Si", 0.5004, 0.8329, 0.5356], ["Si", 0.4993, 0.3332, 0.535], ["Si", 0.666, 0.6661, 0.5356], ["Si", 0.8332, 0.9999, 0.5348], ["Si", 0.6659, 0.1661, 0.5348], ["Si", 0.8326, 0.4995, 0.5354], ["Si", 1.0, 0.8329, 0.5356], ["Si", 0.0001, 0.3336, 0.5351], ["C", 0.1667, 0.5, 0.5216], ["C", 0.3333, 0.8333, 0.5216], ["C", 0.1667, 1.0, 0.5216], ["C", 0.3333, 0.3333, 0.5216], ["C", 0.5, 0.6667, 0.5216], ["C", 0.5, 0.1667, 0.5216], ["C", 0.6667, 0.5, 0.5216], ["C", 0.8333, 0.8333, 0.5216], ["C", 0.6667, 1.0, 0.5216], ["C", 0.8333, 0.3333, 0.5216], ["C", 0.0, 0.6667, 0.5216], ["C", 0.0, 0.1667, 0.5216], ["Si", 0.1667, 0.5, 0.4809], ["Si", 0.3333, 0.8333, 0.4809], ["Si", 0.1667, 1.0, 0.4809], ["Si", 0.3333, 0.3333, 0.4809], ["Si", 0.5, 0.6667, 0.4809], ["Si", 0.5, 0.1667, 0.4809], ["Si", 0.6667, 0.5, 0.4809], ["Si", 0.8333, 0.8333, 0.4809], ["Si", 0.6667, 1.0, 0.4809], ["Si", 0.8333, 0.3333, 0.4809], ["Si", 0.0, 0.6667, 0.4809], ["Si", 0.0, 0.1667, 0.4809], ["C", 0.1667, 0.6667, 0.4673], ["C", 0.3333, 0.0, 0.4673], ["C", 0.1667, 0.1667, 0.4673], ["C", 0.3333, 0.5, 0.4673], ["C", 0.5, 0.8333, 0.4673], ["C", 0.5, 0.3333, 0.4673], ["C", 0.6667, 0.6667, 0.4673], ["C", 0.8333, 0.0, 0.4673], ["C", 0.6667, 0.1667, 0.4673], ["C", 0.8333, 0.5, 0.4673], ["C", 0.0, 0.8333, 0.4673], ["C", 0.0, 0.3333, 0.4673], ["Si", 0.1667, 0.6667, 0.4267], ["Si", 0.3333, 0.0, 0.4267], ["Si", 0.1667, 0.1667, 0.4267], ["Si", 0.3333, 0.5, 0.4267], ["Si", 0.5, 0.8333, 0.4267], ["Si", 0.5, 0.3333, 0.4267], ["Si", 0.6667, 0.6667, 0.4267], ["Si", 0.8333, 0.0, 0.4267], ["Si", 0.6667, 0.1667, 0.4267], ["Si", 0.8333, 0.5, 0.4267], ["Si", 0.0, 0.8333, 0.4267], ["Si", 0.0, 0.3333, 0.4267], ["C", 1.0, 0.5, 0.4133], ["C", 0.1667, 0.8333, 0.4133], ["C", 0.0, 0.0, 0.4133], ["C", 0.1667, 0.3333, 0.4133], ["C", 0.3333, 0.6667, 0.4133], ["C", 0.3333, 0.1667, 0.4133], ["C", 0.5, 0.5, 0.4133], ["C", 0.6667, 0.8333, 0.4133], ["C", 0.5, 1.0, 0.4133], ["C", 0.6667, 0.3333, 0.4133], ["C", 0.8333, 0.6667, 0.4133], ["C", 0.8333, 0.1667, 0.4133], ["Si", 1.0, 0.5, 0.3726], ["Si", 0.1667, 0.8333, 0.3726], ["Si", 0.0, 0.0, 0.3726], ["Si", 0.1667, 0.3333, 0.3726], ["Si", 0.3333, 0.6667, 0.3726], ["Si", 0.3333, 0.1667, 0.3726], ["Si", 0.5, 0.5, 0.3726], ["Si", 0.6667, 0.8333, 0.3726], ["Si", 0.5, 1.0, 0.3726], ["Si", 0.6667, 0.3333, 0.3726], ["Si", 0.8333, 0.6667, 0.3726], ["Si", 0.8333, 0.1667, 0.3726], ["C", 0.1667, 0.6667, 0.359], ["C", 0.3333, 0.0, 0.359], ["C", 0.1667, 0.1667, 0.359], ["C", 0.3333, 0.5, 0.359], ["C", 0.5, 0.8333, 0.359], ["C", 0.5, 0.3333, 0.359], ["C", 0.6667, 0.6667, 0.359], ["C", 0.8333, 0.0, 0.359], ["C", 0.6667, 0.1667, 0.359], ["C", 0.8333, 0.5, 0.359], ["C", 0.0, 0.8333, 0.359], ["C", 0.0, 0.3333, 0.359], ["H", 0.1667, 0.6667, 0.336], ["H", 0.3333, 0.0, 0.336], ["H", 0.1667, 0.1667, 0.336], ["H", 0.3333, 0.5, 0.336], ["H", 0.5, 0.8333, 0.336], ["H", 0.5, 0.3333, 0.336], ["H", 0.6667, 0.6667, 0.336], ["H", 0.8333, 0.0, 0.336], ["H", 0.6667, 0.1667, 0.336], ["H", 0.8333, 0.5, 0.336], ["H", 0.0, 0.8333, 0.336], ["H", 0.0, 0.3333, 0.336], ["Si", 0.0025, 0.5032, 0.9995], ["Si", 0.1684, 0.8382, 0.9982], ["Si", 0.0052, 0.0027, 0.0001], ["Si", 0.1673, 0.333, 0.0053], ["Si", 0.3324, 0.6677, 0.9979], ["Si", 0.3366, 0.174, 0.9989], ["Si", 0.5032, 0.502, 0.0034], ["Si", 0.6628, 0.8334, 0.9993], ["Si", 0.5018, 0.0024, 0.9975], ["Si", 0.6701, 0.341, 0.0005], ["Si", 0.8366, 0.6714, 0.9979], ["Si", 0.8387, 0.1675, 0.9992], ["C", 0.1687, 0.6698, 0.0128], ["C", 0.3362, 0.0051, 0.0122], ["C", 0.1696, 0.168, 0.0149], ["C", 0.3358, 0.5032, 0.0137], ["C", 0.4977, 0.8343, 0.0129], ["C", 0.502, 0.3357, 0.0147], ["C", 0.6697, 0.67, 0.0134], ["C", 0.8339, 0.9994, 0.0131], ["C", 0.6699, 0.1699, 0.0123], ["C", 0.8371, 0.5056, 0.0134], ["C", 0.0013, 0.8348, 0.0134], ["C", 0.0006, 0.3358, 0.0143], ["Si", 0.1672, 0.6679, 0.0534], ["Si", 0.3339, 0.0007, 0.0531], ["Si", 0.1671, 0.1663, 0.0549], ["Si", 0.3338, 0.5008, 0.0547], ["Si", 0.4991, 0.8338, 0.0534], ["Si", 0.5002, 0.3333, 0.0547], ["Si", 0.6676, 0.6673, 0.0541], ["Si", 0.833, 0.9996, 0.0537], ["Si", 0.667, 0.1667, 0.0533], ["Si", 0.8345, 0.5016, 0.0538], ["Si", 0.0, 0.833, 0.0537], ["Si", 0.9997, 0.3336, 0.0546], ["C", 0.1667, 0.5, 0.0675], ["C", 0.3333, 0.8333, 0.0675], ["C", 0.1667, 1.0, 0.0675], ["C", 0.3333, 0.3333, 0.0675], ["C", 0.5, 0.6667, 0.0675], ["C", 0.5, 0.1667, 0.0675], ["C", 0.6667, 0.5, 0.0675], ["C", 0.8333, 0.8333, 0.0675], ["C", 0.6667, 1.0, 0.0675], ["C", 0.8333, 0.3333, 0.0675], ["C", 0.0, 0.6667, 0.0675], ["C", 0.0, 0.1667, 0.0675], ["Si", 0.1667, 0.5, 0.1083], ["Si", 0.3333, 0.8333, 0.1083], ["Si", 0.1667, 1.0, 0.1083], ["Si", 0.3333, 0.3333, 0.1083], ["Si", 0.5, 0.6667, 0.1083], ["Si", 0.5, 0.1667, 0.1083], ["Si", 0.6667, 0.5, 0.1083], ["Si", 0.8333, 0.8333, 0.1083], ["Si", 0.6667, 1.0, 0.1083], ["Si", 0.8333, 0.3333, 0.1083], ["Si", 0.0, 0.6667, 0.1083], ["Si", 0.0, 0.1667, 0.1083], ["C", 0.1667, 0.6667, 0.1218], ["C", 0.3333, 0.0, 0.1218], ["C", 0.1667, 0.1667, 0.1218], ["C", 0.3333, 0.5, 0.1218], ["C", 0.5, 0.8333, 0.1218], ["C", 0.5, 0.3333, 0.1218], ["C", 0.6667, 0.6667, 0.1218], ["C", 0.8333, 0.0, 0.1218], ["C", 0.6667, 0.1667, 0.1218], ["C", 0.8333, 0.5, 0.1218], ["C", 0.0, 0.8333, 0.1218], ["C", 0.0, 0.3333, 0.1218], ["Si", 0.1667, 0.6667, 0.1624], ["Si", 0.3333, 0.0, 0.1624], ["Si", 0.1667, 0.1667, 0.1624], ["Si", 0.3333, 0.5, 0.1624], ["Si", 0.5, 0.8333, 0.1624], ["Si", 0.5, 0.3333, 0.1624], ["Si", 0.6667, 0.6667, 0.1624], ["Si", 0.8333, 0.0, 0.1624], ["Si", 0.6667, 0.1667, 0.1624], ["Si", 0.8333, 0.5, 0.1624], ["Si", 0.0, 0.8333, 0.1624], ["Si", 0.0, 0.3333, 0.1624], ["C", 1.0, 0.5, 0.1758], ["C", 0.1667, 0.8333, 0.1758], ["C", 0.0, 0.0, 0.1758], ["C", 0.1667, 0.3333, 0.1758], ["C", 0.3333, 0.6667, 0.1758], ["C", 0.3333, 0.1667, 0.1758], ["C", 0.5, 0.5, 0.1758], ["C", 0.6667, 0.8333, 0.1758], ["C", 0.5, 1.0, 0.1758], ["C", 0.6667, 0.3333, 0.1758], ["C", 0.8333, 0.6667, 0.1758], ["C", 0.8333, 0.1667, 0.1758], ["Si", 1.0, 0.5, 0.2165], ["Si", 0.1667, 0.8333, 0.2165], ["Si", 0.0, 0.0, 0.2165], ["Si", 0.1667, 0.3333, 0.2165], ["Si", 0.3333, 0.6667, 0.2165], ["Si", 0.3333, 0.1667, 0.2165], ["Si", 0.5, 0.5, 0.2165], ["Si", 0.6667, 0.8333, 0.2165], ["Si", 0.5, 1.0, 0.2165], ["Si", 0.6667, 0.3333, 0.2165], ["Si", 0.8333, 0.6667, 0.2165], ["Si", 0.8333, 0.1667, 0.2165], ["C", 0.1667, 0.6667, 0.2301], ["C", 0.3333, 0.0, 0.2301], ["C", 0.1667, 0.1667, 0.2301], ["C", 0.3333, 0.5, 0.2301], ["C", 0.5, 0.8333, 0.2301], ["C", 0.5, 0.3333, 0.2301], ["C", 0.6667, 0.6667, 0.2301], ["C", 0.8333, 0.0, 0.2301], ["C", 0.6667, 0.1667, 0.2301], ["C", 0.8333, 0.5, 0.2301], ["C", 0.0, 0.8333, 0.2301], ["C", 0.0, 0.3333, 0.2301], ["H", 0.1667, 0.6667, 0.2531], ["H", 0.3333, 0.0, 0.2531], ["H", 0.1667, 0.1667, 0.2531], ["H", 0.3333, 0.5, 0.2531], ["H", 0.5, 0.8333, 0.2531], ["H", 0.5, 0.3333, 0.2531], ["H", 0.6667, 0.6667, 0.2531], ["H", 0.8333, 0.0, 0.2531], ["H", 0.6667, 0.1667, 0.2531], ["H", 0.8333, 0.5, 0.2531], ["H", 0.0, 0.8333, 0.2531], ["H", 0.0, 0.3333, 0.2531], ["La", 0.1954, 0.5309, 0.7575], ["O", 0.9007, 0.5209, 0.7693], ["La", 0.6707, 0.4098, 0.7909], ["O", 0.6513, 0.7092, 0.9063], ["O", 0.0488, 0.8916, 0.835], ["O", 0.9457, 0.3653, 0.9082], ["La", 0.4181, 0.9443, 0.7881], ["O", 0.2879, 0.8583, 0.9084], ["O", 0.638, 0.3116, 0.6234], ["O", 0.9761, 0.6944, 0.6762], ["La", 0.6575, 0.2165, 0.7295], ["La", 0.8317, 0.7447, 0.8651], ["O", 0.8129, 0.1118, 0.721], ["O", 0.8602, 0.1748, 0.9647], ["La", 0.6951, 0.2098, 0.934], ["La", 0.782, 0.4441, 0.6588], ["O", 0.425, 0.0002, 0.7351], ["O", 0.7824, 0.5284, 0.9012], ["O", 0.6762, 0.6354, 0.7581], ["La", 0.5317, 0.2134, 0.8589], ["O", 0.5155, 0.2427, 0.9087], ["La", 0.1257, 0.5221, 0.8313], ["O", 0.8324, 0.676, 0.9629], ["La", 0.936, 0.8683, 0.6531], ["O", 0.4257, 0.6751, 0.7422], ["O", 0.9606, 0.0967, 0.6653], ["La", 0.1664, 0.6553, 0.6629], ["O", 0.0046, 0.8546, 0.905], ["O", 0.7036, 0.4574, 0.7064], ["O", 0.0042, 0.4946, 0.9649], ["La", 0.5513, 0.6544, 0.7978], ["O", 0.7932, 0.2851, 0.8511], ["O", 0.2793, 0.117, 0.8683], ["O", 0.6502, 0.8219, 0.9648], ["O", 0.1699, 0.3288, 0.624], ["O", 0.9992, 0.8839, 0.7385], ["O", 0.4965, 0.303, 0.7517], ["Mg", 0.0004, 0.3177, 0.6394], ["O", 0.3449, 0.4294, 0.9176], ["O", 0.9965, 0.4929, 0.6244], ["La", 0.1706, 0.1332, 0.8193], ["O", 0.2796, 0.1693, 0.6871], ["O", 0.3301, 0.6628, 0.625], ["O", 0.6275, 0.1825, 0.6799], ["O", 0.0534, 0.1544, 0.9122], ["O", 0.1678, 0.8415, 0.6277], ["La", 0.8459, 0.9172, 0.9323], ["O", 0.6924, 0.0144, 0.9107], ["O", 0.1032, 0.2872, 0.8453], ["O", 0.1665, 0.6701, 0.7203], ["O", 0.5155, 0.998, 0.6248], ["La", 0.0867, 0.2646, 0.6992], ["O", 0.3349, 0.4581, 0.6805], ["La", 0.8965, 0.1535, 0.8772], ["La", 0.255, 0.0975, 0.7379], ["O", 0.6254, 0.8849, 0.7848], ["O", 0.0267, 0.0182, 0.9661], ["La", 0.7127, 0.0301, 0.6643], ["Mg", 0.8754, 0.4471, 0.8784], ["Mg", 0.3183, 0.3194, 0.6483], ["La", 0.0201, 0.6691, 0.929], ["O", 0.4857, 0.4863, 0.6254], ["La", 0.4713, 0.8034, 0.9246], ["La", 0.2455, 0.0663, 0.923], ["Mg", 0.3785, 0.8079, 0.7191], ["O", 0.9647, 0.0457, 0.7882], ["O", 0.0206, 0.6268, 0.862], ["O", 0.6654, 0.3583, 0.9662], ["O", 0.8205, 0.654, 0.6254], ["La", 0.781, 0.8953, 0.7386], ["O", 0.6912, 0.8449, 0.6255], ["O", 0.3028, 0.5216, 0.7991], ["O", 0.3243, 0.1694, 0.6243], ["O", 0.1638, 0.8418, 0.9638], ["O", 0.9953, 0.4003, 0.677], ["O", 0.3402, 0.2002, 0.965], ["La", 0.795, 0.0833, 0.8084], ["O", 0.7652, 0.6435, 0.8173], ["O", 0.6548, 0.1825, 0.7841], ["O", 0.2417, 0.018, 0.785], ["La", 0.3976, 0.0589, 0.6587], ["O", 0.1871, 0.7245, 0.7992], ["La", 0.4921, 0.4802, 0.7239], ["La", 0.9966, 0.7834, 0.7914], ["La", 0.3348, 0.409, 0.8697], ["O", 0.8257, 0.1717, 0.6231], ["O", 0.2312, 0.3328, 0.7404], ["La", 0.9274, 0.6439, 0.7245], ["O", 0.4232, 0.8324, 0.6785], ["O", 0.4465, 0.993, 0.8365], ["O", 0.803, 0.951, 0.8484], ["O", 0.7248, 0.8068, 0.6885], ["O", 0.326, 0.6488, 0.9633], ["O", 0.4805, 0.368, 0.8312], ["La", 0.1165, 0.3561, 0.9395], ["La", 0.2236, 0.8593, 0.8612], ["O", 0.3005, 0.5997, 0.8635], ["La", 0.5065, 0.6698, 0.6577], ["La", 0.5912, 0.4912, 0.9313], ["O", 0.51, 0.0032, 0.9626]]}, "structure_after_r2scan": {"lattice_angstrom": [[9.228, 5.328, 0.0], [-9.228, 5.328, 0.0], [0.0, 0.0, 46.518]], "sites_fractional": [["Si", 0.9964, 0.4994, 0.5891], ["Si", 0.1683, 0.8345, 0.5921], ["Si", 0.9982, 0.0008, 0.5811], ["Si", 0.1661, 0.3342, 0.5879], ["Si", 0.3312, 0.6638, 0.5902], ["Si", 0.3334, 0.1645, 0.5887], ["Si", 0.4994, 0.4999, 0.5883], ["Si", 0.6657, 0.8309, 0.5904], ["Si", 0.501, 0.9982, 0.59], ["Si", 0.6588, 0.3287, 0.5886], ["Si", 0.8259, 0.6595, 0.5905], ["Si", 0.8261, 0.1683, 0.5881], ["C", 0.1649, 0.6676, 0.5768], ["C", 0.3322, 0.9977, 0.5763], ["C", 0.1666, 0.1665, 0.5748], ["C", 0.3319, 0.4993, 0.575], ["C", 0.4995, 0.8308, 0.5763], ["C", 0.4956, 0.3321, 0.5746], ["C", 0.6662, 0.6667, 0.5756], ["C", 0.8303, 0.0003, 0.5757], ["C", 0.662, 0.1647, 0.5744], ["C", 0.8298, 0.4976, 0.5757], ["C", 0.9978, 0.8312, 0.5774], ["C", 0.9982, 0.3328, 0.5754], ["Si", 0.167, 0.6674, 0.5359], ["Si", 0.3337, 0.9992, 0.5357], ["Si", 0.1674, 0.1673, 0.5339], ["Si", 0.3331, 0.5005, 0.535], ["Si", 0.4996, 0.8322, 0.5357], ["Si", 0.4994, 0.3329, 0.5348], ["Si", 0.666, 0.6661, 0.5353], ["Si", 0.8319, 0.9999, 0.5343], ["Si", 0.6655, 0.1665, 0.5348], ["Si", 0.8321, 0.4992, 0.5354], ["Si", 0.9998, 0.8322, 0.5349], ["Si", 0.9997, 0.334, 0.535], ["C", 0.1667, 0.5, 0.5216], ["C", 0.3333, 0.8333, 0.5216], ["C", 0.1667, 1.0, 0.5216], ["C", 0.3333, 0.3333, 0.5216], ["C", 0.5, 0.6667, 0.5216], ["C", 0.5, 0.1667, 0.5216], ["C", 0.6667, 0.5, 0.5216], ["C", 0.8333, 0.8333, 0.5216], ["C", 0.6667, 1.0, 0.5216], ["C", 0.8333, 0.3333, 0.5216], ["C", 0.0, 0.6667, 0.5216], ["C", 0.0, 0.1667, 0.5216], ["Si", 0.1667, 0.5, 0.4809], ["Si", 0.3333, 0.8333, 0.4809], ["Si", 0.1667, 1.0, 0.4809], ["Si", 0.3333, 0.3333, 0.4809], ["Si", 0.5, 0.6667, 0.4809], ["Si", 0.5, 0.1667, 0.4809], ["Si", 0.6667, 0.5, 0.4809], ["Si", 0.8333, 0.8333, 0.4809], ["Si", 0.6667, 1.0, 0.4809], ["Si", 0.8333, 0.3333, 0.4809], ["Si", 0.0, 0.6667, 0.4809], ["Si", 0.0, 0.1667, 0.4809], ["C", 0.1667, 0.6667, 0.4673], ["C", 0.3333, 0.0, 0.4673], ["C", 0.1667, 0.1667, 0.4673], ["C", 0.3333, 0.5, 0.4673], ["C", 0.5, 0.8333, 0.4673], ["C", 0.5, 0.3333, 0.4673], ["C", 0.6667, 0.6667, 0.4673], ["C", 0.8333, 0.0, 0.4673], ["C", 0.6667, 0.1667, 0.4673], ["C", 0.8333, 0.5, 0.4673], ["C", 0.0, 0.8333, 0.4673], ["C", 0.0, 0.3333, 0.4673], ["Si", 0.1667, 0.6667, 0.4267], ["Si", 0.3333, 0.0, 0.4267], ["Si", 0.1667, 0.1667, 0.4267], ["Si", 0.3333, 0.5, 0.4267], ["Si", 0.5, 0.8333, 0.4267], ["Si", 0.5, 0.3333, 0.4267], ["Si", 0.6667, 0.6667, 0.4267], ["Si", 0.8333, 0.0, 0.4267], ["Si", 0.6667, 0.1667, 0.4267], ["Si", 0.8333, 0.5, 0.4267], ["Si", 0.0, 0.8333, 0.4267], ["Si", 0.0, 0.3333, 0.4267], ["C", 1.0, 0.5, 0.4133], ["C", 0.1667, 0.8333, 0.4133], ["C", 0.0, 0.0, 0.4133], ["C", 0.1667, 0.3333, 0.4133], ["C", 0.3333, 0.6667, 0.4133], ["C", 0.3333, 0.1667, 0.4133], ["C", 0.5, 0.5, 0.4133], ["C", 0.6667, 0.8333, 0.4133], ["C", 0.5, 1.0, 0.4133], ["C", 0.6667, 0.3333, 0.4133], ["C", 0.8333, 0.6667, 0.4133], ["C", 0.8333, 0.1667, 0.4133], ["Si", 1.0, 0.5, 0.3726], ["Si", 0.1667, 0.8333, 0.3726], ["Si", 0.0, 0.0, 0.3726], ["Si", 0.1667, 0.3333, 0.3726], ["Si", 0.3333, 0.6667, 0.3726], ["Si", 0.3333, 0.1667, 0.3726], ["Si", 0.5, 0.5, 0.3726], ["Si", 0.6667, 0.8333, 0.3726], ["Si", 0.5, 1.0, 0.3726], ["Si", 0.6667, 0.3333, 0.3726], ["Si", 0.8333, 0.6667, 0.3726], ["Si", 0.8333, 0.1667, 0.3726], ["C", 0.1667, 0.6667, 0.359], ["C", 0.3333, 0.0, 0.359], ["C", 0.1667, 0.1667, 0.359], ["C", 0.3333, 0.5, 0.359], ["C", 0.5, 0.8333, 0.359], ["C", 0.5, 0.3333, 0.359], ["C", 0.6667, 0.6667, 0.359], ["C", 0.8333, 0.0, 0.359], ["C", 0.6667, 0.1667, 0.359], ["C", 0.8333, 0.5, 0.359], ["C", 0.0, 0.8333, 0.359], ["C", 0.0, 0.3333, 0.359], ["H", 0.1667, 0.6667, 0.336], ["H", 0.3333, 0.0, 0.336], ["H", 0.1667, 0.1667, 0.336], ["H", 0.3333, 0.5, 0.336], ["H", 0.5, 0.8333, 0.336], ["H", 0.5, 0.3333, 0.336], ["H", 0.6667, 0.6667, 0.336], ["H", 0.8333, 0.0, 0.336], ["H", 0.6667, 0.1667, 0.336], ["H", 0.8333, 0.5, 0.336], ["H", 0.0, 0.8333, 0.336], ["H", 0.0, 0.3333, 0.336], ["Si", 0.003, 0.5024, 0.9995], ["Si", 0.1684, 0.8376, 0.9979], ["Si", 0.0021, 0.9996, 0.0005], ["Si", 0.1665, 0.3306, 0.0103], ["Si", 0.3313, 0.669, 0.9983], ["Si", 0.3354, 0.174, 0.9979], ["Si", 0.503, 0.5, 0.0084], ["Si", 0.6621, 0.8318, 0.9992], ["Si", 0.5021, 0.0017, 0.9969], ["Si", 0.6725, 0.3372, 0.0], ["Si", 0.8374, 0.6677, 0.9978], ["Si", 0.8374, 0.1641, 0.9994], ["C", 0.1681, 0.6695, 0.013], ["C", 0.3363, 0.0056, 0.0115], ["C", 0.1687, 0.166, 0.015], ["C", 0.3347, 0.5015, 0.0139], ["C", 0.498, 0.8335, 0.0128], ["C", 0.5027, 0.3336, 0.0142], ["C", 0.6692, 0.6679, 0.0133], ["C", 0.8323, 0.9967, 0.0134], ["C", 0.6701, 0.1677, 0.0125], ["C", 0.837, 0.5029, 0.0134], ["C", 0.0006, 0.8328, 0.0133], ["C", 0.0012, 0.3342, 0.0143], ["Si", 0.1671, 0.6687, 0.0533], ["Si", 0.334, 0.0008, 0.0526], ["Si", 0.1665, 0.1649, 0.0553], ["Si", 0.3337, 0.5014, 0.0559], ["Si", 0.4991, 0.8346, 0.0532], ["Si", 0.5008, 0.3324, 0.0549], ["Si", 0.6684, 0.6674, 0.0546], ["Si", 0.8319, 0.9987, 0.0536], ["Si", 0.667, 0.166, 0.0531], ["Si", 0.8349, 0.5015, 0.0536], ["Si", 0.9998, 0.8322, 0.0534], ["Si", 0.9988, 0.333, 0.0551], ["C", 0.1667, 0.5, 0.0675], ["C", 0.3333, 0.8333, 0.0675], ["C", 0.1667, 1.0, 0.0675], ["C", 0.3333, 0.3333, 0.0675], ["C", 0.5, 0.6667, 0.0675], ["C", 0.5, 0.1667, 0.0675], ["C", 0.6667, 0.5, 0.0675], ["C", 0.8333, 0.8333, 0.0675], ["C", 0.6667, 1.0, 0.0675], ["C", 0.8333, 0.3333, 0.0675], ["C", 0.0, 0.6667, 0.0675], ["C", 0.0, 0.1667, 0.0675], ["Si", 0.1667, 0.5, 0.1083], ["Si", 0.3333, 0.8333, 0.1083], ["Si", 0.1667, 1.0, 0.1083], ["Si", 0.3333, 0.3333, 0.1083], ["Si", 0.5, 0.6667, 0.1083], ["Si", 0.5, 0.1667, 0.1083], ["Si", 0.6667, 0.5, 0.1083], ["Si", 0.8333, 0.8333, 0.1083], ["Si", 0.6667, 1.0, 0.1083], ["Si", 0.8333, 0.3333, 0.1083], ["Si", 0.0, 0.6667, 0.1083], ["Si", 0.0, 0.1667, 0.1083], ["C", 0.1667, 0.6667, 0.1218], ["C", 0.3333, 0.0, 0.1218], ["C", 0.1667, 0.1667, 0.1218], ["C", 0.3333, 0.5, 0.1218], ["C", 0.5, 0.8333, 0.1218], ["C", 0.5, 0.3333, 0.1218], ["C", 0.6667, 0.6667, 0.1218], ["C", 0.8333, 0.0, 0.1218], ["C", 0.6667, 0.1667, 0.1218], ["C", 0.8333, 0.5, 0.1218], ["C", 0.0, 0.8333, 0.1218], ["C", 0.0, 0.3333, 0.1218], ["Si", 0.1667, 0.6667, 0.1624], ["Si", 0.3333, 0.0, 0.1624], ["Si", 0.1667, 0.1667, 0.1624], ["Si", 0.3333, 0.5, 0.1624], ["Si", 0.5, 0.8333, 0.1624], ["Si", 0.5, 0.3333, 0.1624], ["Si", 0.6667, 0.6667, 0.1624], ["Si", 0.8333, 0.0, 0.1624], ["Si", 0.6667, 0.1667, 0.1624], ["Si", 0.8333, 0.5, 0.1624], ["Si", 0.0, 0.8333, 0.1624], ["Si", 0.0, 0.3333, 0.1624], ["C", 1.0, 0.5, 0.1758], ["C", 0.1667, 0.8333, 0.1758], ["C", 0.0, 0.0, 0.1758], ["C", 0.1667, 0.3333, 0.1758], ["C", 0.3333, 0.6667, 0.1758], ["C", 0.3333, 0.1667, 0.1758], ["C", 0.5, 0.5, 0.1758], ["C", 0.6667, 0.8333, 0.1758], ["C", 0.5, 1.0, 0.1758], ["C", 0.6667, 0.3333, 0.1758], ["C", 0.8333, 0.6667, 0.1758], ["C", 0.8333, 0.1667, 0.1758], ["Si", 1.0, 0.5, 0.2165], ["Si", 0.1667, 0.8333, 0.2165], ["Si", 0.0, 0.0, 0.2165], ["Si", 0.1667, 0.3333, 0.2165], ["Si", 0.3333, 0.6667, 0.2165], ["Si", 0.3333, 0.1667, 0.2165], ["Si", 0.5, 0.5, 0.2165], ["Si", 0.6667, 0.8333, 0.2165], ["Si", 0.5, 1.0, 0.2165], ["Si", 0.6667, 0.3333, 0.2165], ["Si", 0.8333, 0.6667, 0.2165], ["Si", 0.8333, 0.1667, 0.2165], ["C", 0.1667, 0.6667, 0.2301], ["C", 0.3333, 0.0, 0.2301], ["C", 0.1667, 0.1667, 0.2301], ["C", 0.3333, 0.5, 0.2301], ["C", 0.5, 0.8333, 0.2301], ["C", 0.5, 0.3333, 0.2301], ["C", 0.6667, 0.6667, 0.2301], ["C", 0.8333, 0.0, 0.2301], ["C", 0.6667, 0.1667, 0.2301], ["C", 0.8333, 0.5, 0.2301], ["C", 0.0, 0.8333, 0.2301], ["C", 0.0, 0.3333, 0.2301], ["H", 0.1667, 0.6667, 0.2531], ["H", 0.3333, 0.0, 0.2531], ["H", 0.1667, 0.1667, 0.2531], ["H", 0.3333, 0.5, 0.2531], ["H", 0.5, 0.8333, 0.2531], ["H", 0.5, 0.3333, 0.2531], ["H", 0.6667, 0.6667, 0.2531], ["H", 0.8333, 0.0, 0.2531], ["H", 0.6667, 0.1667, 0.2531], ["H", 0.8333, 0.5, 0.2531], ["H", 0.0, 0.8333, 0.2531], ["H", 0.0, 0.3333, 0.2531], ["La", 0.2145, 0.5215, 0.7531], ["O", 0.891, 0.5064, 0.7703], ["La", 0.657, 0.3985, 0.7903], ["O", 0.6582, 0.6907, 0.9043], ["O", 0.0595, 0.8684, 0.8369], ["O", 0.9662, 0.3561, 0.9087], ["La", 0.4214, 0.9345, 0.7866], ["O", 0.2866, 0.8136, 0.9082], ["O", 0.6383, 0.3193, 0.6227], ["O", 0.9713, 0.6778, 0.6771], ["La", 0.6481, 0.2, 0.7295], ["La", 0.8468, 0.7338, 0.8656], ["O", 0.7576, 0.0575, 0.7167], ["O", 0.863, 0.1726, 0.9652], ["La", 0.7029, 0.1969, 0.9331], ["La", 0.7782, 0.4339, 0.6595], ["O", 0.4119, 0.9875, 0.7349], ["O", 0.7986, 0.5112, 0.9], ["O", 0.6488, 0.6037, 0.7632], ["La", 0.5401, 0.1987, 0.8597], ["O", 0.519, 0.2405, 0.9096], ["La", 0.1432, 0.4919, 0.8261], ["O", 0.83, 0.6678, 0.9629], ["La", 0.94, 0.8594, 0.6566], ["O", 0.4407, 0.6736, 0.7326], ["O", 0.9486, 0.0824, 0.6609], ["La", 0.1613, 0.6449, 0.6627], ["O", 0.011, 0.8394, 0.9069], ["O", 0.7087, 0.4475, 0.7082], ["O", 0.0051, 0.4867, 0.9653], ["La", 0.5583, 0.6569, 0.8065], ["O", 0.8044, 0.2594, 0.852], ["O", 0.2937, 0.0723, 0.871], ["O", 0.6515, 0.8122, 0.9648], ["O", 0.1669, 0.3258, 0.6229], ["O", 0.9713, 0.858, 0.7453], ["O", 0.482, 0.2772, 0.7509], ["Mg", 0.9952, 0.3106, 0.6387], ["O", 0.3608, 0.4693, 0.92], ["O", 0.9918, 0.4878, 0.6242], ["La", 0.1777, 0.1189, 0.8243], ["O", 0.2073, 0.0768, 0.6887], ["O", 0.3276, 0.6534, 0.625], ["O", 0.6142, 0.1789, 0.6786], ["O", 0.0781, 0.1474, 0.9136], ["O", 0.1653, 0.8401, 0.6274], ["La", 0.8525, 0.9011, 0.9326], ["O", 0.7052, 0.0017, 0.9112], ["O", 0.1481, 0.2995, 0.8525], ["O", 0.1671, 0.6614, 0.7191], ["O", 0.5066, 0.9978, 0.6245], ["La", 0.1092, 0.245, 0.6929], ["O", 0.3569, 0.4255, 0.6778], ["La", 0.9193, 0.142, 0.8778], ["La", 0.2351, 0.077, 0.7414], ["O", 0.6285, 0.8723, 0.7842], ["O", 0.0262, 0.0189, 0.9667], ["La", 0.7035, 0.0254, 0.664], ["Mg", 0.8958, 0.432, 0.8768], ["Mg", 0.3369, 0.336, 0.6404], ["La", 0.0377, 0.6567, 0.9288], ["O", 0.4967, 0.5002, 0.6231], ["La", 0.4759, 0.7754, 0.9249], ["La", 0.2535, 0.0509, 0.9223], ["Mg", 0.3769, 0.807, 0.7168], ["O", 0.0063, 0.133, 0.7959], ["O", 0.0416, 0.5966, 0.8566], ["O", 0.6671, 0.347, 0.9657], ["O", 0.8251, 0.6558, 0.6253], ["La", 0.7387, 0.8538, 0.7378], ["O", 0.6825, 0.8387, 0.6253], ["O", 0.3247, 0.5063, 0.7934], ["O", 0.3215, 0.165, 0.6236], ["O", 0.1657, 0.8396, 0.9634], ["O", 0.0041, 0.3895, 0.6768], ["O", 0.3368, 0.2111, 0.9645], ["La", 0.7882, 0.082, 0.8101], ["O", 0.7628, 0.6234, 0.8203], ["O", 0.6529, 0.1736, 0.7829], ["O", 0.2339, 0.9959, 0.7873], ["La", 0.3794, 0.0424, 0.6597], ["O", 0.203, 0.7034, 0.7966], ["La", 0.4966, 0.4651, 0.7249], ["La", 0.0044, 0.7514, 0.7943], ["La", 0.3742, 0.4361, 0.8719], ["O", 0.818, 0.1727, 0.6226], ["O", 0.2316, 0.317, 0.7356], ["La", 0.9301, 0.635, 0.7261], ["O", 0.4164, 0.8273, 0.6762], ["O", 0.4691, 0.9849, 0.8349], ["O", 0.8223, 0.9409, 0.8488], ["O", 0.725, 0.7771, 0.6874], ["O", 0.3232, 0.6424, 0.9643], ["O", 0.4733, 0.3409, 0.8333], ["La", 0.1255, 0.3426, 0.9407], ["La", 0.2477, 0.8298, 0.8593], ["O", 0.3527, 0.6166, 0.8527], ["La", 0.5076, 0.665, 0.659], ["La", 0.6087, 0.4814, 0.9304], ["O", 0.5129, 0.0023, 0.9622]]}, "definitions": "The barrier for holes is the channel's valence edge less the insulator's, and that for electrons is the insulator's conduction edge less the channel's. By our own rule, the glass's valence edge passes over one filled level for every 20 anions, which in oxides usually puts it 0.2 to 0.7 eV under the highest, and with nitrogen can put it further. Its conduction edge passes over up to as many empty levels that are spread over fewer than ten atoms.", "notes_on_the_results": {"caveats": ["Half or more of this design's stacks partly crystallised, so its mean barriers aren't those of a wholly amorphous insulator."]}, "run_times": ["r²SCAN and HSE06 on the channel's crystal (8 atoms): 8 s on 16 vCPUs (Intel Xeon).", "melt, quench and vibrations of the glass with PET-MAD, 6 runs (93 atoms): 1,306 to 1,490 s each on 4 vCPUs (AMD EPYC, Intel Xeon).", "r²SCAN relaxation of the glass in the DFT code, 6 runs (93 atoms): 139 to 777 s each on 16 vCPUs (AMD EPYC).", "levels of the glass in the DFT code, once with HSE06 and twice with dielectric-dependent PBE0, 6 runs (93 atoms): 249 to 1,548 s each on 16 vCPUs (AMD EPYC, Intel Xeon).", "melt and quench of the insulator on the channel with PET-MAD, 10 runs (268 atoms): 1,002 to 2,963 s each on 16 vCPUs (AMD EPYC).", "r²SCAN relaxation of the stack in the DFT code, 10 runs (364 atoms): 215 to 631 s each on 16 vCPUs (AMD EPYC, Intel Xeon)."]}